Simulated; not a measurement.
{"step": "CH3CH(CH3)OH* → CH3C(CH3)OH* + H*", "covered_by": "Cl*, 9 in the cell, or 8.0 a nm²", "face": "Mo(110)", "about": "Part of a network of reactions for the thermal atomic layer deposition of Mo on itself. The slab was cut from the crystal at rev-vdW-DF2's lattice (a = 3.149 Å), and is 6.7 Å thick, with its lowest 50% of atoms held. In rev-vdW-DF2's tests of this slab with Cl, CO and an adatom, a finer k-mesh than the energies' moved an energy of adsorption by up to 0.03 eV (1.5%), a wider cell (where the site was the same) by 0.02 eV (0.8%), and more held layers by 0.02 eV (0.9%), where the percentages are of those energies' mean size. ", "method": "Plane-wave PAW DFT in our DFT code. rev-vdW-DF2 made the structures and vibrations, from starts that learned potentials proposed, and r²SCAN+rVV10, optB88-vdW and RPBE are single points on those structures. optB88-vdW is close kin to rev-vdW-DF2, so their agreement shows little. RPBE has no dispersion, so it binds large fragments too weakly, to the slab and to each other. A star marks what is adsorbed. Energies are electronic, with no zero-point energy unless they say so. PET-MAD ran with D3 dispersion. The slab is Mo64, with its lowest 32 atoms held, in a cell of 1.12 nm² by 25 Å, with a dipole correction. Its k-mesh is 2×2 shifted for structures and 3×3 for energies, which are extrapolated from a Gaussian smearing of 0.2 eV. Each energy had a search for lower electronic states. rev-vdW-DF2's also tested for a magnet, and the other methods have spin only where it found one. In a bond or a structure the slab's atoms are marked (s) and the layer's (l), and z is from the slab's highest atom under the layer alone. Atoms count as bonded within 1.22 times the sum of their covalent radii plus 0.1 Å, and hollows of different stacking aren't told apart. Wavenumbers are with the slab held still, so by the reduced mass the stretch of a bond to one of its atoms is too low, by up to about half where that atom is much the lighter. The layer is held still too, so the stretch of a heavy atom's bond to one of its light atoms can be several times too low. The layer's copies are spectators, and whatever the equation names is added to them. Every structure has that same count, which stay whole on the slab but are arranged anew, and its energy is taken against the layer alone, as its own search arranged it, which needn't be the lowest way. What is added can squeeze the spectators into the rest of a small cell, which can cost more than on a wide face at this coverage. Only a metal atom that is added, bare or in a complex, may bond to spectators, and not if one of its ligands is their like. Any other bond to one counts as another species, and so as another step. Whether such a layer would form, or last at a process's temperature, isn't tested here. Each reactant and product is at its lowest found, in a cell of its own with the whole layer.", "the_layer_alone_in_rev-vdW-DF2": {"copies_by_their_bonds": {"Cl to 3 Mo": 8, "Cl to 4 Mo": 1}}, "search": "The learned potential PET-MAD began 18 scans and 40 guesses with the bonds half made, tried tops in 64 further arrangements of the spectators, and refined the lowest. DFT tried 3 of its lowest paths, and a lower one may exist. Moves between sites, of the spectators too, are taken to be faster than the step.", "known_errors": ["Against 15 barriers of small molecules on Ru, Rh, Ir and NiAl, derived from measurements (three are those of functionals that match molecular beams, one of them RPBE), the mean absolute error was 0.41 eV (46% of the mean size) in rev-vdW-DF2, 0.50 (55%) in r²SCAN+rVV10, 0.35 (39%) in optB88-vdW and 0.16 (18%) in RPBE. On average rev-vdW-DF2 put the 7 from the gas 0.56 eV (77%) too low, the 5 splittings on the surface 0.29 eV (31%) too low and the 3 recombinations 0.28 eV (22%) too high. In rev-vdW-DF2, 29 differences between them of over 0.2 eV (0.87 on average) were 58% off, and 86% had the right sign. So rev-vdW-DF2 missed our pass mark (0.2 eV and 25%, with differences under 50% off and 85% right in sign). RPBE met it. Trends between faces are barely tested. No measured case had a halogen, a precursor or a large ligand, or was on Mo or a silicide.", "That check is of clean faces. Among spectators only two values were checked, water's binding among O on Ru and CO's barrier to burning among O on Rh (with 0.44 of a layer, against the measured 0.5), and the mean absolute error was 0.18 eV (20% of the mean size) in rev-vdW-DF2, 0.33 (37%) in r²SCAN+rVV10, 0.18 (21%) in optB88-vdW and 0.27 (30%) in RPBE. These are too few for a pass.", "A lower arrangement may exist. A fragment that is no step's reactant has seldom had such a start.", "Of 161 random states and tops on covered faces, a search twice as long from another seed found one lower by over 0.1 eV for 29 (18%), by 1.12 eV at most, and only a higher one for 25. It found one for 1 of the 2 that had none.", "In 14 random cases with no spin in the narrower cells, VASP's r²SCAN+rVV10 gave the saddles' heights over their two ends within 0.008 eV of this program's on average (1.0% of their mean size), and 0.04 eV at worst."], "outcome": "The top is a saddle that was converged on DFT's forces, with a negative curvature along its mode. DFT relaxations from its two sides gave the structures before and after it. Those could stop at 0.05 eV/Å, so either may be a shelf and no true minimum.", "top_above_the_reactants_eV": {"covered": {"rev-vdW-DF2": 1.45, "r²SCAN+rVV10": 1.48, "optB88-vdW": 1.54, "RPBE": 1.59, "range": "0.14 eV, 9% of their mean size (0.09 eV without RPBE)"}, "clean": {"rev-vdW-DF2": 0.88, "r²SCAN+rVV10": 0.92, "optB88-vdW": 0.95, "RPBE": 1.1}}, "top_above_the_free_molecule_eV": {"covered": {"rev-vdW-DF2": 0.98, "r²SCAN+rVV10": 0.99, "optB88-vdW": 0.92, "RPBE": 2.27, "range": "1.35 eV, 105% of their mean size (0.07 eV without RPBE)", "signs": "agree"}, "clean": {"rev-vdW-DF2": -0.15, "r²SCAN+rVV10": -0.27, "optB88-vdW": -0.13, "RPBE": 0.97}}, "rates": {"about": "By transition-state theory, at kT/h over the highest in free energy of the top and the two sides, with no tunnelling, diffusion or count of equivalent paths. Where two fragments meet, a constant is per site, and is to be multiplied by both coverages. The adsorbate's atoms vibrate harmonically on a rigid slab, with imaginary modes and those under 50 cm⁻¹ raised to that, which understates the entropy of what is loosely bound. They leave out the layer's own vibrations and the entropy of its arrangements. The products apart have no energy here, so no rise to them is counted.", "°C": [200, 300, 400], "forward": {"rev-vdW-DF2_zero_point_change_to_the_top_eV": -0.21, "rev-vdW-DF2_prefactor_over_the_top_at_300_°C_per_s": "1.1e+13", "log10_rate_constant_per_s": {"rev-vdW-DF2": [-0.2, 2.2, 3.9], "r²SCAN+rVV10": [-0.5, 1.9, 3.7], "optB88-vdW": [-1.2, 1.4, 3.2], "RPBE": [-1.7, 1.0, 2.9], "range": [1.5, 1.2, 1.0], "range_without_RPBE": [1.0, 0.8, 0.7]}}, "from_the_gas": {"about": "Of an ideal gas that is trapped at every collision, and then either leaves or takes this step, on 15 sites a nm². It assumes a free way to where the path begins, which may be a ready hole in the layer, so the real chance may be orders of magnitude lower.", "collisions_per_site_and_s_at_10_Pa": [10000.0, 9500.0, 8700.0], "log10_chance_per_collision_if_the_way_in_is_free": {"rev-vdW-DF2": [-13.8, -12.0, -10.8], "r²SCAN+rVV10": [-13.8, -12.1, -10.8], "optB88-vdW": [-13.1, -11.5, -10.3], "RPBE": [-27.5, -23.4, -20.4], "range": [14.4, 11.9, 10.1], "range_without_RPBE": [0.7, 0.6, 0.5]}}}, "in_rev-vdW-DF2": {"apart": {"CH3CH(CH3)OH*": "O to 1 Mo", "H*": "H to 3 Mo"}, "along_the_path": {"before": {"eV_against_the_top_on_the_structures_mesh": -1.09, "parting_C5–H6_Å": 1.11, "bonded": "it lies clear of the slab"}, "top": {"eV_against_the_top_on_the_structures_mesh": 0.0, "parting_C5–H6_Å": 1.86, "bonded": "H to 2 Mo"}, "after": {"eV_against_the_top_on_the_structures_mesh": -0.31, "parting_C5–H6_Å": 3.05, "bonded": "H to 3 Mo"}}, "at_the_top": {"bonds_to_the_slab_Å": {"H6–Mo(s)": [1.96, 2.17]}, "own_bonds_Å": {"C1–C5": 1.49, "C5–C7": 1.5, "C5–O11": 1.33}, "bader_charge_e": 0.08, "bader_charges_e": {"C1": 0.03, "C5": 0.62, "C7": 0.01, "O11": -1.09}, "work_function_eV": {"the_layer_alone": 4.59, "with_it": 3.95}, "wavenumbers_cm-1": "601i 92 104 129 141 160 169 190 229 404 466 549 584 691 791 908 955 990 1021 1126 1194 1303 1341 1344 1382 1415 1418 1424 1444 2905 2929 2997 3014 3049 3081 3247", "to_the_nearest_spectators_Å": ["H12–Cl(l) 2.14", "H2–Cl(l) 2.53", "H9–Cl(l) 3.01"], "structure_Å": "C1 0.00 0.00 3.69; H2 1.00 0.37 3.47; H3 -0.75 0.69 3.28; H4 -0.13 -0.02 4.79; C5 -0.21 -1.39 3.19; H6 -0.23 -1.14 1.35; C7 -1.52 -2.06 3.49; H8 -2.24 -1.33 3.87; H9 -1.96 -2.57 2.63; H10 -1.35 -2.82 4.28; O11 0.90 -2.13 3.20; H12 0.69 -3.06 2.91; Mo(s) -1.37 -0.84 -0.22; Mo(s) 1.22 -0.81 -0.23; Cl(l) -0.38 -4.60 1.88; Cl(l) 2.71 -0.14 1.67; Cl(l) -3.72 -4.82 1.66"}}, "notes": ["In RPBE the reactant lies above the free molecule at this structure, so barriers and rates from that state mean little there."], "doubts": ["Some of these results are doubtful; see the notes after them."], "notes_on_the_results": {"doubts": ["Past the top one product has yet to bond to the surface. DFT didn't follow the rest of the way, so the barrier may be too low."]}, "run_times": ["a search for a fragment's layers with the learned potential PET-MAD (80 atoms): 1,005 s on 16 vCPUs (AMD EPYC).", "anneals by molecular dynamics, and relaxations with a learned potential, and not DFT (73 atoms): 76 s on one shared H100.", "relaxations with a learned potential, and not DFT (73 atoms): 2 s on one shared H100.", "rev-vdW-DF2 relaxation of a slab in our DFT code, 5 runs (73 atoms): 45 to 85 s each on 16 vCPUs (AMD EPYC).", "rev-vdW-DF2 single point on a slab in our DFT code, with a search for lower electronic states, 4 runs (73 to 85 atoms): 20 to 430 s each on 16 vCPUs (AMD EPYC).", "a search for a fragment's poses with the learned potential PET-MAD (76 atoms): 435 s on 16 vCPUs (AMD EPYC).", "a search for a step's saddles with the learned potential PET-MAD, 2 runs (76 to 85 atoms): 716 to 1,470 s each on 16 vCPUs (AMD EPYC).", "a search for a fragment's poses among spectators with the learned potential PET-MAD (85 atoms): 307 s on 16 vCPUs (Intel Xeon).", "rev-vdW-DF2 search for a saddle and its ends in our DFT code, with the learned potential PET-MAD choosing the steps (85 atoms): 2,474 s on 16 vCPUs (Intel Xeon).", "r²SCAN+rVV10 single point on a slab in our DFT code, with a search for lower electronic states, 2 runs (73 to 85 atoms): 122 to 407 s each on 16 vCPUs (AMD EPYC, Intel Xeon).", "optB88-vdW single point on a slab in our DFT code, with a search for lower electronic states, 2 runs (73 to 85 atoms): 48 to 65 s each on 16 vCPUs (AMD EPYC).", "RPBE single point on a slab in our DFT code, with a search for lower electronic states, 2 runs (73 to 85 atoms): 36 to 48 s each on 16 vCPUs (AMD EPYC).", "rev-vdW-DF2 force constants of an adsorbate by finite differences in our DFT code, 2 runs (85 atoms): 648 to 650 s each on 16 vCPUs (AMD EPYC)."]}